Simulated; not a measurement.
{"formula": "V2W6Mo", "space_group": "P-3m1", "property": "orbital make-up of the electronic states", "method": {"name": "r²SCAN, with Löwdin's projections of the states", "program": "our DFT code", "known_error": "In our tests on 61 crystals, our DFT code and VASP agreed within 0.05 eV on a centre and 1 point on a share nine times in ten, but another choice of orbitals often changes a share by 10 to 60% of itself, and typically moves a centre by 0.1 eV, or by 0.3 for an early metal's d and 0.7 for a metal's p."}, "notes": ["Our DFT code projects the states on free atoms' orbitals, made orthogonal by Löwdin's method, and our own script averages over energy, so counts and shares are approximate.", "A shell's centre is the mean energy of the middle 80% of its filled states, over all its element's atoms, and its marks are the means around their 10% and 90% points. Its count includes its share of the bonds, so a formally empty shell has one too.", "Energies are from the Fermi level, and states are counted down to −17 eV. A shell may have gaps between its marks, so its centre is a mean and needn't be a level. Weight in a distant band can pull a mark far out, and the centre too.", "Densities of states are of both spins, and are converged to about 5%, except beside narrow peaks and in dips. Those at the Fermi level are averaged over about 0.1 eV, so beside a steep edge they take in its tail.", "The rest of the states lies in shells that aren't named, such as most elements' outer s, or in no orbital, as between the atoms. Most metals' empty p shells aren't projected on, so their neighbours' counts and shares take in part of that weight.", "These states are calculated without spin–orbit coupling, which would split W 5d."], "values": {"filled_shells": {"V 3d": {"electrons_per_atom": 3.9, "centre_eV": -1.64, "lower_mark_eV": -3.9, "upper_mark_eV": -0.5}, "W 5d": {"electrons_per_atom": 5.0, "centre_eV": -2.81, "lower_mark_eV": -4.9, "upper_mark_eV": -1.0}, "Mo 4d": {"electrons_per_atom": 5.2, "centre_eV": -3.02, "lower_mark_eV": -5.3, "upper_mark_eV": -1.1}}, "states_at_the_fermi_level_per_eV_per_atom": 0.4, "mean_states_per_eV_per_atom_in_ranges_from_the_fermi_level": {"−1.5 to 0 eV": 0.9, "−0.3 to 0 eV": 0.43, "0 to 0.3 eV": 0.4, "0 to 1.5 eV": 0.59}, "shares_at_the_fermi_level_percent": {"W 5d": 43, "V 3d": 29, "Mo 4d": 8, "the rest": 20}, "states_at_the_fermi_level_per_eV_per_atom_of_its_element": {"V 3d": 0.53, "W 5d": 0.26, "Mo 4d": 0.29}}, "structure": {"cell": {"a": 4.434, "c": 8.092}, "sites": [["V", "2d", "1/3", "2/3", 0.4455], ["W", "2c", 0, 0, 0.3371], ["W", "2d", "1/3", "2/3", 0.113], ["W", "2d", "1/3", "2/3", 0.7727], ["Mo", "1a", 0, 0, 0]], "relaxed_in": "r²SCAN", "starting_structure": "a calculated one from the Alexandria database"}, "ground_state": {"method": "r²SCAN", "program": "our DFT code", "energy_above_hull_meV_per_atom": 22, "magnetic_order": "none"}, "notes_on_the_results": {"notes": ["Within 1.5 eV of the Fermi level the density of states, per eV and atom and averaged over about 0.1 eV, is highest (1.55) at the lower end of that range. Within 1.5 eV of the Fermi level it is lowest (0.38) at +0.40 eV."]}, "run_times": {"this_property": ["Our DFT code, r²SCAN single point with density of states (9 atoms, 405 k-points, 2,312-point k-mesh for the density of states): 17 s on 16 vCPUs (AMD EPYC)."]}}